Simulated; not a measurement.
{"formula": "Y2NiCu", "space_group": "P2_1/m", "property": "optical response and colour of a metal", "method": {"name": "r²SCAN", "program": "dft", "known_error": "In our tests on 21 metals, its reflectance near 633 nm missed the measured one by 4 percentage points in the median, but by 19 to 28 in copper, TiN and AuAl₂, and in an earlier test by 38 in VN."}, "notes": ["The spectrum is that of independent particles, without local fields or spin–orbit coupling. The free electrons' damping isn't calculated, but taken as 0.1 eV. The transitions between bands are smeared by 0.1 eV, and their lifetimes, which would smooth peaks and dips, are left out.", "A reflectance is a flat surface's at normal incidence, and the colour is that of its mirror reflection in daylight. They and ε are means over polarisations. The film is free-standing and has that mean ε, and the sunlight is AM1.5G. The sphere is far smaller than the wavelength, and a value for a range is a mean over photon energy.", "r²SCAN puts the filled d bands of Cu too high, so any transitions from them begin too low, in a true metal by some tenths of an eV.", "The lowest plasmon is taken as the first energy at which ε₁ rises through zero with an ε₂ under 2, or under 5 if that zero is sharp. The strongest peak of energy loss can lie far higher."], "structure": {"cell": {"a": 5.424, "b": 4.356, "c": 7.487, "beta": 110.37}, "sites": [["Y", "2e", 0.2192, 0.25, 0.4332], ["Y", "2e", 0.2265, 0.25, 0.9282], ["Ni", "2e", 0.6379, 0.25, 0.284], ["Cu", "2e", 0.6435, 0.25, 0.7854]], "relaxed_in": "r²SCAN", "starting_structure": "a calculated one from the Open Quantum Materials Database"}, "values": {"unscreened_plasma_energy_of_free_electrons_eV": 3.83, "least_unscreened_plasma_energy_over_polarisations_eV": 2.96, "polarisation_of_plasmon_and_onset": "in the direction in which the crystal conducts best", "lowest_plasmon_eV": 6.41, "interband_onset_eV": null, "reflectance_percent": {"450 nm": 53, "550 nm": 56, "633 nm": 57, "650 nm": 56}, "permittivity_at_633_nm": {"ε1": -4.3, "ε2": 17}, "interband_ε2": {"0.5 eV": 52, "0.75 eV": 52, "1 eV": 34, "1.25 eV": 28, "1.5 eV": 21, "2 eV": 17, "3 eV": 9.5, "5 eV": 5.1}, "plasmonic_quality_−ε1/ε2_at_633_nm": 0.25, "colour_CIELAB": {"L*": 79, "a*": 0, "b*": 3, "C*": 3}, "sunlight_absorbed_by_an_opaque_piece_percent": 39, "daylight_through_a_10_nm_film_percent": 29, "width_of_hyperbolic_range_eV": 0.0, "absorption_of_a_small_sphere_in_water_um2_per_um3": {"400 to 700 nm": 21, "700 to 1350 nm": 6.1}, "mean_interband_ε2_from_800_to_2500_nm": 37}, "ground_state": {"method": "r²SCAN", "program": "dft", "energy_above_hull_meV_per_atom": 0, "magnetic_order": "none"}, "notes_on_the_results": {"notes": ["The free electrons' plasma energy is 3.83 eV (4.5 along b, 3.8 along c and 3.0 perpendicular to the bc plane). The plasmon is given for light polarised in the direction in which the crystal conducts best. That polarisation's ε₁ first rises through zero at 3.64 eV, but with an ε₂ of 6.2 that is too damped to count as a plasmon. The lowest zero that is sharp, or has little loss, is the plasmon at 6.41 eV.", "For light polarised in the direction in which the crystal conducts best, the ε₂ of the transitions between bands is already over 1 at 0.3 eV, the lowest energy that is looked at, so no onset is given. A clear window, in which it stays under 1 just above the plasmon, is looked for only where the plasmon lies under 5 eV.", "At 633 nm, depending on the polarisation, the reflectance runs from 53 to 59%, a contrast of 5 points by the unrounded values.", "The absorption of a small sphere of it in water has no strong, clear peak between 0.5 and 5 eV, but rises to 91 μm² per μm³ by 5 eV. The sphere's plasmon needs ε₁ near −3.5 and a small ε₂.", "From 3.64 eV to 4.38 eV, ε₁ is negative for one polarisation and positive for another, and that is the widest of several such stretches. But to count as hyperbolic it has to be larger in size than ε₂ in both, and no such range is 0.05 eV wide. Within that stretch it comes nearest at 4.04 eV, where ε is −2.8 + 8.0i perpendicular to the bc plane and 1.0 + 7.0i along b."]}, "run_times": {"this_property": ["r²SCAN single point with independent-particle optics (8 atoms, 350 k-points, 175-point k-mesh for the optics, 138 bands, k·p interpolation between the k-points): 1.9 min on 4 vCPUs (AMD EPYC)."]}}